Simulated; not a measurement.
{"series": "Core levels of the products of the adsorption of MoF6 on fluorinated crystalline oxides", "what_changes": "the oxide", "about": "These values are gathered from the members' own records, and the series may have further members that aren't given here. A pair of members is compared in the methods that have both. The methods disagree on it if two put it in opposite orders, each by more than any stated margin, and it's otherwise too close to tell if one is within that margin. Signs are counted likewise. A percentage is null where the mean size is within the margin. Agreement between methods doesn't show that they're right.", "quantities": [{"quantity": "F 1s binding energy from the clean face's vacuum level, in eV", "methods_and_checks": ["Plane-wave PAW DFT in VASP 6.6.1, as the difference of total energies with and without a core hole, corrected on a surface for the hole's periodic images. Each functional takes the same structure, which r²SCAN+rVV10 in our DFT code relaxed, mostly from a learned potential's proposal. Each element's binding energies are tied to one measured line, so the functionals' agreement on their size shows little, and it's their changes between members that test them. The runs have a frozen core, and on our test molecules r²SCAN's 2p shifts of Al, Si, P and S were on average 6 to 7% larger than all-electron PySCF's, by up to 0.6 eV, and some metals' were off by as large a share or more. A small shift whose initial- and final-state parts nearly cancel can be off by a larger one. A member with unlike atoms of an element gives the sort that its note names. Unless the quantity names an element, that atom can be of another element from one member to the next, as the one that binds comes first. Outside metals each face has its own zero, its vacuum level, so a change of binding energy between faces includes that of their potentials, and spectra wouldn't show it as it stands. Members can differ in their site and coverage, and their own records have the known errors."], "members": [{"member": "fluorinated wurtzite ZnO(10-10), with 11.9 F per nm²", "note": "1s of F, bonded to 2 Zn of the surface; its sort is unchecked against measurements", "r²SCAN": 691.9, "HSE06": 691.95, "PBEsol": 691.66}, {"member": "fluorinated bixbyite In₂O₃(111), with 3.4 bridging F per nm²", "note": "1s of F, bonded to 3 In of the surface; its sort is unchecked against measurements", "r²SCAN": 690.24, "HSE06": 690.14, "PBEsol": 690.13}], "agreement": {"margin": 0.1, "all methods": {"on_each_member's_sign": {"agree": 2, "disagree": 0}, "on_each_pair's_order": {"agree": 1, "disagree": 0}}, "HSE06 against r²SCAN": {"on_each_member's_sign": {"agree": 2, "disagree": 0}, "on_each_pair's_order": {"agree": 1, "disagree": 0}, "mean_difference": -0.025, "mean_absolute_difference_as_percent_of_the_mean_size": 0.0, "mean_absolute_difference_in_changes_between_members_as_percent_of_their_mean_size": 9.0}, "PBEsol against r²SCAN": {"on_each_member's_sign": {"agree": 2, "disagree": 0}, "on_each_pair's_order": {"agree": 1, "disagree": 0}, "mean_difference": -0.175, "mean_absolute_difference_as_percent_of_the_mean_size": 0.0, "mean_absolute_difference_in_changes_between_members_as_percent_of_their_mean_size": 7.8}}}, {"quantity": "shift from free MoF6's F bonded to Mo, in eV", "methods_and_checks": ["Plane-wave PAW DFT in VASP 6.6.1, as the difference of total energies with and without a core hole, corrected on a surface for the hole's periodic images. Each functional takes the same structure, which r²SCAN+rVV10 in our DFT code relaxed, mostly from a learned potential's proposal. Each element's binding energies are tied to one measured line, so the functionals' agreement on their size shows little, and it's their changes between members that test them. The runs have a frozen core, and on our test molecules r²SCAN's 2p shifts of Al, Si, P and S were on average 6 to 7% larger than all-electron PySCF's, by up to 0.6 eV, and some metals' were off by as large a share or more. A small shift whose initial- and final-state parts nearly cancel can be off by a larger one. A member with unlike atoms of an element gives the sort that its note names. Unless the quantity names an element, that atom can be of another element from one member to the next, as the one that binds comes first. Outside metals each face has its own zero, its vacuum level, so a change of binding energy between faces includes that of their potentials, and spectra wouldn't show it as it stands. Members can differ in their site and coverage, and their own records have the known errors."], "members": [{"member": "fluorinated wurtzite ZnO(10-10), with 11.9 F per nm²", "note": "1s of F, bonded to 2 Zn of the surface; counted from free MoF6's F bonded to Mo; its sort is unchecked against measurements", "r²SCAN": -1.25, "HSE06": -1.26, "PBEsol": -1.43}, {"member": "fluorinated bixbyite In₂O₃(111), with 3.4 bridging F per nm²", "note": "1s of F, bonded to 3 In of the surface; counted from free MoF6's F bonded to Mo; its sort is unchecked against measurements", "r²SCAN": -2.9, "HSE06": -3.07, "PBEsol": -2.96}], "agreement": {"margin": 0.1, "all methods": {"on_each_member's_sign": {"agree": 2, "disagree": 0}, "on_each_pair's_order": {"agree": 1, "disagree": 0}}, "HSE06 against r²SCAN": {"on_each_member's_sign": {"agree": 2, "disagree": 0}, "on_each_pair's_order": {"agree": 1, "disagree": 0}, "mean_difference": -0.09, "mean_absolute_difference_as_percent_of_the_mean_size": 4.3, "mean_absolute_difference_in_changes_between_members_as_percent_of_their_mean_size": 9.7}, "PBEsol against r²SCAN": {"on_each_member's_sign": {"agree": 2, "disagree": 0}, "on_each_pair's_order": {"agree": 1, "disagree": 0}, "mean_difference": -0.12, "mean_absolute_difference_as_percent_of_the_mean_size": 5.8, "mean_absolute_difference_in_changes_between_members_as_percent_of_their_mean_size": 7.3}}}, {"quantity": "shift from the substrate's own line, of a surface atom that the species has changed, in eV", "methods_and_checks": ["Plane-wave PAW DFT in VASP 6.6.1, as the difference of total energies with and without a core hole, corrected on a surface for the hole's periodic images. Each functional takes the same structure, which r²SCAN+rVV10 in our DFT code relaxed, mostly from a learned potential's proposal. Each element's binding energies are tied to one measured line, so the functionals' agreement on their size shows little, and it's their changes between members that test them. The runs have a frozen core, and on our test molecules r²SCAN's 2p shifts of Al, Si, P and S were on average 6 to 7% larger than all-electron PySCF's, by up to 0.6 eV, and some metals' were off by as large a share or more. A small shift whose initial- and final-state parts nearly cancel can be off by a larger one. A member with unlike atoms of an element gives the sort that its note names. Unless the quantity names an element, that atom can be of another element from one member to the next, as the one that binds comes first. Outside metals each face has its own zero, its vacuum level, so a change of binding energy between faces includes that of their potentials, and spectra wouldn't show it as it stands. Members can differ in their site and coverage, and their own records have the known errors."], "members": [{"member": "fluorinated wurtzite ZnO(10-10), with 11.9 F per nm²", "note": "2p3/2 of surface Zn bonded to 2 F and O, and to 2 F of the species; its sort is unchecked against measurements", "r²SCAN": 0.99, "HSE06": 1.07, "PBEsol": 0.84}, {"member": "fluorinated bixbyite In₂O₃(111), with 3.4 bridging F per nm²", "note": "3d5/2 of surface In bonded to 4 O, and to 2 F of the species; its sort is unchecked against measurements", "r²SCAN": 0.42, "HSE06": 0.44, "PBEsol": 0.38}], "agreement": {"margin": 0.1, "all methods": {"on_each_member's_sign": {"agree": 2, "disagree": 0}, "on_each_pair's_order": {"agree": 1, "disagree": 0}}, "HSE06 against r²SCAN": {"on_each_member's_sign": {"agree": 2, "disagree": 0}, "on_each_pair's_order": {"agree": 1, "disagree": 0}, "mean_difference": 0.05, "mean_absolute_difference_as_percent_of_the_mean_size": 7.1, "mean_absolute_difference_in_changes_between_members_as_percent_of_their_mean_size": 10.5}, "PBEsol against r²SCAN": {"on_each_member's_sign": {"agree": 2, "disagree": 0}, "on_each_pair's_order": {"agree": 1, "disagree": 0}, "mean_difference": -0.095, "mean_absolute_difference_as_percent_of_the_mean_size": 13.5, "mean_absolute_difference_in_changes_between_members_as_percent_of_their_mean_size": 19.3}}}]}